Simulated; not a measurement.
{"formula": "Cr2S2IBr", "space_group": "Pmm2", "property": "lattice thermal conductivity", "of": {"temperature_K": 600}, "method": {"name": "the phonons' Boltzmann equation with three-phonon, four-phonon and isotope scattering but none by spins, and wave-like tunnelling between branches, on forces from r²SCAN+rVV10", "program": "The DFT code, phono3py 4.13 and FourPhonon 1.3, with our own scripts for the force constants", "known_error": "In our test of r²SCAN+rVV10 near 300 K on 14 crystals of layers or chains, and none of molecules, it was typically a factor of 1.4 from the measured value, and mostly too high. None of those was a metal or a magnet, or held hydrogen."}, "notes": ["I and Br are ordered here on sites with like surroundings, over which a real sample may mix them at random. The conductivity is the ordered model's. Scattering by disorder is left out, so the disordered alloy's may be several times lower, above all where it mixes unlike masses.", "The conductivity is a mean over directions, for the perfect lattice as it is at 0 K, whether or not that survives to this temperature.", "The force constants were fitted to the forces in 244 randomly displaced supercells, with Born charges found by perturbation theory with PBEsol+U, on the crystal as relaxed in that, with a U of 2.8 eV on Cr.", "Across weak bonds the value is the least sure: in three layered crystals, other random supercells moved it by 11 to 24%, and the ratio of the best direction to the worst by up to 37%.", "The forces are those of the ferromagnetic state that was calculated, at 0 K. Heat that the spins carry is left out, and so is their scattering of phonons. That scattering would lower the lattice's part, above all where the spins are disordered. In our test at 300 K, MnF₂, MnO and MnTe, and NiO and Fe₂O₃ with a U, came out at 0.7 to 1.4 times their measured conductivities, but Cr₂O₃ at 3.4 times.", "The strongest bonds set the cubic forces' share, which says little of a loosely held atom.", "The carriers' medians are weighted by the heat that each mode carries, and that of the free path needn't be the product of the other two. These medians follow whichever modes still carry the heat, so more scattering can raise them.", "The carriers' speed along a direction is only its part that way, and the figures that name no direction are of the mean.", "Branches are counted from the lowest at each wavevector.", "The phonons' mesh has 1,995 wavevectors, and a listed mode's share of the heat is that of all its equivalent wavevectors together. The modes nearest Γ also stand for the longer waves that the mesh misses, so their shares, and those of the lowest frequencies, depend on the mesh. The four-phonon rates are sampled at random, so the lifetime and share of a mode that is scattered mostly that way can be far off.", "Tunnelling between branches is in the conductivity, and is left out of the shares of the heat and of the medians.", "An element's sites are numbered in the order in which the structure lists them.", "The heat capacity and the diffusivity too are the vibrations' alone.", "Wavevectors q are in the reciprocal axes of the conventional cell.", "The values leave out spin–orbit coupling.", "The remaining notes are on the crystal's structure and ground state.", "Without a U, the gap in r²SCAN+rVV10 of a compound with moments on an open d shell can be several times too narrow.", "r²SCAN+rVV10 can choose the wrong magnetic order, or give one to a crystal that really has none."], "caution": "The crystal's structure or ground state is in some doubt; see the notes after the results.", "values": {"conductivity_W_per_m_K": 3.6, "conductivity_by_axis_W_per_m_K": {"a": 6.3, "b": 4.2, "c": 0.37}, "isotopically_pure_conductivity_W_per_m_K": 3.6, "conductivity_in_100_nm_grains_W_per_m_K": 2.8, "conductivity_by_axis_within_one_100_nm_grain_W_per_m_K": {"a": 4.8, "b": 3.3, "c": 0.28}, "frequency_below_which_heat_is_carried_in_100_nm_grains_cm-1": {"50%": 90, "90%": 229}, "percent_of_heat_by_the_lowest_three_branches_in_100_nm_grains": 40, "lattice_thermal_diffusivity_mm2_per_s": 2.1, "isochoric_heat_capacity_MJ_per_m3_K": 1.69, "heat_carriers": {"median_free_path_nm": 13, "median_speed_km_per_s": 2.3, "median_lifetime_ps": 6.7, "percent_of_heat_capacity_that_carries_half_the_heat": 3.5}, "heat_carriers_along_the_best_direction": {"median_speed_km_per_s": 2.0, "median_lifetime_ps": 7.3, "percent_of_heat_capacity_that_carries_half_the_heat": 1.9}, "heat_carriers_along_the_worst_direction": {"median_speed_km_per_s": 0.87, "median_lifetime_ps": 12, "percent_of_heat_capacity_that_carries_half_the_heat": 0.23}, "frequency_below_which_heat_is_carried_cm-1": {"50%": 71, "90%": 205}, "percent_of_heat_by_frequency_cm-1": {"0 to 25": 15, "25 to 50": 22, "50 to 75": 16, "75 to 100": 11, "100 to 125": 11, "125 to 150": 6, "150 to 175": 5, "175 to 200": 3, "200 to 225": 2, "225 to 250": 4, "over 250": 4}, "percent_of_heat_by_branch": {"1": 8, "2": 22, "3": 21, "4": 12, "5": 6, "6": 6, "7 to 18": 26}, "modes_that_carry_the_most_heat": [{"branch": 2, "at": "q = (0, 1/15, 0)", "equivalent_wavevectors": 2, "frequency_cm-1": 13, "speed_km_per_s": 2.7, "lifetime_ps": 340, "percent_of_heat": 3.5}, {"branch": 2, "at": "q = (1/19, 0, 0)", "equivalent_wavevectors": 2, "frequency_cm-1": 13, "speed_km_per_s": 2.6, "lifetime_ps": 340, "percent_of_heat": 3.4}, {"branch": 3, "at": "q = (1/19, 0, 0)", "equivalent_wavevectors": 2, "frequency_cm-1": 25, "speed_km_per_s": 5.1, "lifetime_ps": 52, "percent_of_heat": 2.0}, {"branch": 3, "at": "q = (1/19, 0, 1/7)", "equivalent_wavevectors": 4, "frequency_cm-1": 28, "speed_km_per_s": 4.6, "lifetime_ps": 29, "percent_of_heat": 1.8}, {"branch": 3, "at": "q = (1/19, 1/15, 1/7)", "equivalent_wavevectors": 8, "frequency_cm-1": 34, "speed_km_per_s": 3.8, "lifetime_ps": 15, "percent_of_heat": 1.1}, {"branch": 2, "at": "q = (1/19, 1/15, 0)", "equivalent_wavevectors": 4, "frequency_cm-1": 23, "speed_km_per_s": 3.0, "lifetime_ps": 48, "percent_of_heat": 1.1}, {"branch": 3, "at": "q = (0, 1/15, 0)", "equivalent_wavevectors": 2, "frequency_cm-1": 24, "speed_km_per_s": 4.3, "lifetime_ps": 33, "percent_of_heat": 0.9}, {"branch": 3, "at": "q = (1/19, 1/15, 0)", "equivalent_wavevectors": 4, "frequency_cm-1": 31, "speed_km_per_s": 4.1, "lifetime_ps": 18, "percent_of_heat": 0.8}], "heat_capacity_weighted_anharmonic_linewidth_percent_of_frequency": 2.3, "cubic_forces_at_classical_thermal_displacements_percent_of_harmonic": 23, "four_phonon_percent_of_heat_carrying_phonons_scattering": 18, "tunnelling_percent_of_conductivity": 3}, "structure": {"cell": {"a": 3.609, "b": 4.729, "c": 8.406}, "sites": [["Cr", "1a", 0, 0, 0], ["Cr", "1d", 0.5, 0.5, 0.2385], ["S", "1b", 0, 0.5, 0.05], ["S", "1c", 0.5, 0, 0.1888], ["I", "1b", 0, 0.5, 0.4758], ["Br", "1c", 0.5, 0, 0.7901]], "relaxed_in": "r²SCAN+rVV10", "starting_structure": "a calculated one, made by putting other elements into a structure from the Materials Project or the Crystallography Open Database and relaxing it with the learned potential PET-OMat"}, "ground_state": {"method": "r²SCAN+rVV10", "program": "dft", "energy_above_hull_meV_per_atom": 9, "magnetic_order": "ferromagnetic", "kind_of_order_is_decided_in_this_method": false}, "notes_on_the_results": {"notes": ["The conductivity would be 27% higher without four-phonon scattering, and 6% lower in the relaxation-time approximation.", "Our own correction for the longest sound waves, which phono3py's mesh samples poorly, gives 7% of the conductivity.", "The grains' walls are taken to scatter every phonon. The conductivity in grains includes 0.10 W/(m K) of tunnelling, which was calculated again with the walls' scattering added to the modes' widths. The values by axis within one grain include tunnelling.", "By the fitted force constants, the lowest optical mode at Γ is 58 cm⁻¹, moving the atoms mostly along b, with 60% of its kinetic energy on I and 29% on Br; and the lowest mode of the waves that double the cell, at q = (0, 0, 1/2), is 26 cm⁻¹, moving the atoms mostly along a, with 33% of its kinetic energy on I, 29% on Cr (15% on Cr2 and 14% on Cr1), 19% on Br and 18% on S. Under 40 cm⁻¹ the fit can be off by tens of cm⁻¹, and can hide a weak instability. A mode can be low because its atoms are heavy, so these shares needn't show which atom is held most loosely.", "A separate calculation of its harmonic spectrum, by frozen waves, found no imaginary mode at its own wavevectors.", "The remaining notes are on the crystal's structure and ground state.", "The magnetic order is undecided, since the lowest states are too close to rank with confidence.", "The gap depends on the order: in r²SCAN+rVV10 and on the same k-points, another state, with opposed spins and no net moment, has a gap that is 0.14 eV wider."]}, "run_times": {"this_property": ["Drawing of randomly displaced supercells: 2 s on 4 vCPUs (AMD EPYC).", "r²SCAN+rVV10 single point, 192 runs (spin-polarised): from 7 s to 82 s (both of those: 24 atoms, 2×2×2 k-mesh) on 16 vCPUs, summing to 52 min.", "r²SCAN+rVV10 single point, 56 runs (18 atoms, 12 k-points, spin-polarised): 21 to 36 s each on 4 vCPUs (Intel Xeon), summing to 25 min.", "PBEsol+U single point, 13 runs (6 atoms, spin-polarised): from 6 s (40 k-points, light settings) to 25 s (320 k-points) on 4 vCPUs (Intel Xeon), summing to 2.5 min.", "PBEsol+U search for the lowest filling of the orbitals, 2 runs (6 atoms, 16 k-points, spin-polarised, light settings): 5 to 8 s each on 4 vCPUs (Intel Xeon).", "PBEsol+U relaxation (6 atoms, 126 k-points, spin-polarised, 7 steps): 32 s on 4 vCPUs (Intel Xeon).", "PBEsol+U relaxation (6 atoms, 252 k-points, spin-polarised, 4 steps): 11 s on 16 vCPUs (Intel Xeon).", "PBEsol+U single point with band energies, 2 runs (6 atoms, 252 k-points, spin-polarised): 27 s (bands at 26 k-points) and 33 s (bands at 179 k-points) on 4 vCPUs (Intel Xeon).", "PBEsol+U DFPT permittivity and Born charges with their ground state (6 atoms, 252 k-points, 760-point k-mesh for the density and further k-points of its own for the field's response, spin-polarised): 3.4 min on 16 vCPUs (Intel Xeon).", "phono3py and FourPhonon, phonon Boltzmann transport with three-phonon scattering and randomly sampled four-phonon processes, after a fit of force constants to given forces (6 atoms, 1,995 three-phonon q-points): 2.9 min on 16 vCPUs (Intel Xeon).", "Together these used 18 vCPU-hours."]}}